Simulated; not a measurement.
{"formula": "NiSbO4", "space_group": "I4_1md", "property": "orbital make-up of the electronic states", "method": {"name": "r²SCAN+U (U = 2.4 eV on Ni), with Löwdin's projections of the states", "program": "our DFT code", "known_error": "In our tests on eleven compounds of Cr to Ni, VASP's U, which acts on other orbitals than our DFT code's, gave the d states 1 to 9 points more of the valence edge, in one made the lowest empty state another band's, and moved the d states' centre up by up to 0.4 eV and the anion's p down by up to 0.6 in the five where those were compared, while another choice of orbitals often changes a share by 10 to 60% of itself."}, "notes": ["Our DFT code projects the states on free atoms' orbitals, made orthogonal by Löwdin's method, and our own script averages over energy, so counts and shares are approximate.", "A shell's centre is the mean energy of the middle 80% of its filled states, over all its element's atoms, and its marks are the means around their 10% and 90% points. Its count includes its share of the bonds, so a formally empty shell has one too.", "What a shell has below the lowest energy that is counted, as in the 2s bands of N, O and F, is left out, so its count can be short.", "Energies are from the Fermi level, and states are counted down to −12 eV, or −17 for Sb 5s. A shell may have gaps between its marks, so its centre is a mean and needn't be a level. Weight in a distant band can pull a mark far out, and the centre too.", "The U lowers the filled states of the shell that it acts on and raises the empty ones, so these figures depend on its size.", "Densities of states are of both spins, and are converged to about 5%, except beside narrow peaks and in dips. Those at the Fermi level are averaged over about 0.1 eV, so beside a steep edge they take in its tail.", "The rest of the states lies in shells that aren't named, such as most elements' outer s, or in no orbital, as between the atoms. Most metals' empty p shells aren't projected on, so their neighbours' counts and shares take in part of that weight.", "These states are calculated without spin–orbit coupling, which would split Sb 5p.", "The remaining notes are on the crystal's structure and ground state.", "r²SCAN+U can choose the wrong magnetic order, or give one to a crystal that really has none."], "caution": "Some of these results are doubtful; see the notes after them.", "values": {"filled_shells": {"Ni 3d": {"electrons_per_atom": 8.0, "centre_eV": -3.69, "lower_mark_eV": -6.0, "upper_mark_eV": -1.5}, "Sb 5s": {"electrons_per_atom": 0.7, "centre_eV": -9.02, "lower_mark_eV": -10.3, "upper_mark_eV": -5.6}, "Sb 5p": {"electrons_per_atom": 1.0, "centre_eV": -5.71, "lower_mark_eV": -7.7, "upper_mark_eV": -3.0}, "O 2p": {"electrons_per_atom": 5.0, "centre_eV": -3.58, "lower_mark_eV": -6.9, "upper_mark_eV": -1.2}}, "states_at_the_fermi_level_per_eV_per_atom": 0.031, "mean_states_per_eV_per_atom_in_ranges_from_the_fermi_level": {"−1.5 to 0 eV": 0.5, "−0.3 to 0 eV": 0.015, "0 to 0.3 eV": 0.22, "0 to 1.5 eV": 0.11}, "shares_at_the_fermi_level_percent": {"O 2p": 68, "Ni 3d": 27, "Sb 5p": 1, "the rest": 3}, "states_at_the_fermi_level_per_eV_per_atom_of_its_element": {"Ni 3d": 0.051, "Sb 5s": 0.0, "Sb 5p": 0.003, "O 2p": 0.032}}, "structure": {"cell": {"a": 6.504, "c": 6.024}, "sites": [["Ni", "4a", 0, 0, 0], ["Sb", "4a", 0, 0, 0.4928], ["O", "8b", 0, 0.1923, 0.7471], ["O", "8b", 0, 0.1922, 0.2408]], "relaxed_in": "r²SCAN+U (U = 2.4 eV on Ni)", "starting_structure": "a calculated one, made by putting other elements into a structure from the Materials Project or the Crystallography Open Database and relaxing it with the learned potential PET-OMat"}, "ground_state": {"method": "r²SCAN+U", "program": "our DFT code", "energy_above_hull_meV_per_atom": 67, "magnetic_order": "ferromagnetic"}, "notes_on_the_results": {"notes": ["Averaged over about 0.1 eV, the curve that gives the ranges' means has 0.100 at its own Fermi level, so the figures at the Fermi level depend much on how the states are smeared and sampled.", "Within 1.5 eV of the Fermi level the density of states, per eV and atom and averaged over about 0.1 eV, is highest (1.19) at −1.00 eV. Within 1.5 eV of the Fermi level it is lowest (0.000) at +1.40 eV.", "The remaining notes are on the crystal's structure and ground state.", "The electrons with a U may settle in several states, and this is the lowest that a search found in this cell.", "The crystal comes out as a metal with its U, which suits insulators: a U favours moments, and an order of charges or orbitals that would open a gap can be missed."]}, "run_times": {"this_property": ["Our DFT code, r²SCAN+U single point with density of states (12 atoms, 8×8×8 k-mesh, 15×15×15 k-mesh for the density of states, spin-polarised): 71 s on 16 vCPUs (AMD EPYC)."]}}